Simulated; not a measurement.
{"formula": "HgFePuO6", "space_group": "P-31c", "property": "refractive index and optical absorption", "method": {"name": "r²SCAN+U by independent particles, moved to HSE06's gap, without excitons, local fields, phonons or spin–orbit coupling", "program": "dft", "known_error": "We have no test on magnets, and in our tests on 54 other crystals with direct gaps over 1.2 eV, it missed the refractive index measured below the gap by 3% on average."}, "notes": ["Spin–orbit coupling, which is left out, splits a partly filled f shell, and may change the gap and this spectrum markedly.", "The onsets share the error of HSE06's gap. We have no test on such magnets, and in our tests on four magnetic dioxides of actinides HSE06 missed the measured gap by 0.3 eV on average.", "The remaining notes are on the crystal's structure and ground state.", "A partly filled 5f shell has several states in r²SCAN, and a calculation can end in one that is up to 0.1 eV per atom above the lowest, with another gap and another ranking of the magnetic orders.", "r²SCAN puts the filled 5f levels of plutonium too high and the empty ones too low, so the real gap may be much wider than r²SCAN's, as it was by 1.5 to 2 eV in our tests of three dioxides.", "r²SCAN+U can choose the wrong magnetic order, or give one to a crystal that really has none."], "caution": "Some of these results are doubtful; see the notes after them.", "values": {"refractive_index_at_long_wavelengths": 2.55, "electronic_permittivity": 6.52, "refractive_index_at_589_nm": 2.95, "refractive_index_at_589_nm_by_polarisation": {"across c": 3.07, "along c": 2.7}, "birefringence_at_long_wavelengths": 0.244, "birefringence_at_589_nm": 0.365, "abbe_number": null, "onset_of_direct_absorption_at_1_per_μm_eV": 2.2, "onset_above_band_gap_eV": 0.19, "onset_of_direct_absorption_at_10_per_μm_eV": 2.53, "direct_absorption_at_589_nm_per_μm": 0.062, "efficiency_of_an_ideal_solar_cell_0.5_μm_thick_by_direct_absorption_percent": 17.2}, "structure": {"cell": {"a": 5.329, "c": 9.707}, "sites": [["Hg", "2b", 0, 0, 0], ["Fe", "2c", "1/3", "2/3", 0.25], ["Pu", "2d", "2/3", "1/3", 0.25], ["O", "12i", 0.0027, 0.363, 0.6399]], "relaxed_in": "r²SCAN+U (U = 2.5 eV on Fe)", "starting_structure": "a calculated one from the Alexandria database"}, "ground_state": {"method": "r²SCAN+U", "program": "dft", "energy_above_hull_meV_per_atom": 99, "magnetic_order": "ferromagnetic"}, "notes_on_the_results": {"notes": ["Every transition is moved up by 0.98 eV, which makes the least direct gap 2.08 eV, as in HSE06. The band gap in HSE06 is 2.02 eV, and without phonons nothing is absorbed between the two.", "The transition across r²SCAN+U's least direct gap, at Γ, is forbidden or nearly so: its Kane energy 2|p|²/m is under 0.01 eV. The first transition at that point whose mean Kane energy is 1 eV or more lies 1.68 eV higher.", "The polarisations' onsets lie close together: their spread, from where one reaches 1 per μm to where all do, is 0.03 eV.", "Up to 9 eV, the mean ε₂, smoothed by 0.1 eV, has peaks of 4.9 at 2.8 eV, 5.6 at 4.0 eV and 7.7 at 5.8 eV.", "Light of 589 nm lies above the direct gap, so the index there is the real part of a complex one, which we haven't tested and which can change fast with the wavelength. The mean index rises by 0.5688 from 656 to 486 nm, for an Abbe number of 3.4, which doesn't count, since the crystal absorbs at or near those wavelengths.", "Sunlight (AM1.5G) offers 14.2 mA/cm² above the band gap of 2.02 eV, of which a film 500 nm thick on a mirror, with no reflection at its front, absorbs 10.9 by direct transitions. With only the radiative loss of a perfect absorber with that gap, a film's efficiency would be 17.2%.", "In a magnet one shift for all transitions is crude, and those within an ion's own shell, which colour many such crystals, are missing. With Pu, spin–orbit coupling could lower the edge by anything from almost nothing to about 1.2 eV, and no value from this spectrum is corrected for that. If p, d or f levels of Hg and Pu form a band edge, spin–orbit coupling mixes them, which can brighten a weak or forbidden transition, though not one that parity forbids. r²SCAN+U misplaces the f levels of Pu, so the transitions from or to them are unreliable.", "The remaining notes are on the crystal's structure and ground state.", "The ground state's moments on plutonium are the spins alone, without the orbital moments that spin–orbit coupling brings. The real moments on plutonium, and their order, may be quite different, or they may vanish."]}, "run_times": {"this_property": ["HSE06 single point with band energies, 2 runs (18 atoms, 48 k-points, bands at 3 k-points, spin-polarised): 2.8 to 2.9 min each on 16 vCPUs (AMD EPYC).", "PBEsol+U single point, 2 runs (18 atoms, 12 k-points, spin-polarised): 11 to 12 s each on 4 vCPUs (Intel Xeon).", "PBEsol+U search for the lowest filling of the orbitals (18 atoms, 12 k-points, spin-polarised, light settings): 2.3 min on 4 vCPUs (Intel Xeon).", "r²SCAN+U single point with independent-particle optics, 2 runs (18 atoms, 196 k-points, spin-polarised): 25 s (1 k-point for the optics, 58 empty bands) and 8.0 min (87 empty bands, k·p interpolation between the k-points) on 16 vCPUs (AMD EPYC).", "Together these used 3.9 vCPU-hours."]}}